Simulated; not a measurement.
{"formula": "IrSiS", "space_group": "P2_1", "property": "Bader charges", "method": {"name": "r²SCAN, with Bader's analysis of the density", "program": "our DFT code", "known_error": "In our tests on over 100 crystals, our DFT code's and VASP's mean charges of an element differed by 0.01 e in the median, and by about 0.3 e at most, in perchlorates, where our DFT code's match a calculation with all the electrons."}, "notes": ["Sites are numbered by element in the order of the structure's list, and are given only where an element's atoms differ by 0.05 e or more.", "A Bader charge is not an oxidation state: in a salt it's usually smaller, and in an alloy it also counts how the atoms share the space.", "Our own script averages the atoms' charges, and gives any maximum of the density on a bond between two like atoms of a non-metal or metalloid to those atoms.", "The values leave out spin–orbit coupling."], "values": {"mean_charges_e": {"Ir": -0.78, "Si": 1.5, "S": -0.73}, "charges_of_unlike_sites_e": {"Ir1": -0.69, "Ir2": -0.86, "Si1": 1.68, "Si2": 1.33}, "mean_basin_volumes_Å3": {"Ir": 19.6, "Si": 10.2, "S": 17.5}}, "structure": {"cell": {"a": 5.876, "b": 5.864, "c": 5.974, "beta": 112.9}, "sites": [["Ir", "2a", 0.2221, 0, 0.4557], ["Ir", "2a", 0.2284, 0.5012, 0.956], ["Si", "2a", 0.162, 0.8666, 0.0631], ["Si", "2a", 0.3447, 0.3718, 0.3783], ["S", "2a", 0.1656, 0.6138, 0.5585], ["S", "2a", 0.3459, 0.1054, 0.877]], "relaxed_in": "r²SCAN", "starting_structure": "a calculated one from the Alexandria database"}, "ground_state": {"method": "r²SCAN", "program": "our DFT code", "energy_above_hull_meV_per_atom": 41, "magnetic_order": "none"}, "notes_on_the_results": {"notes": ["The remaining notes are on the crystal's structure and ground state.", "The crystal lies 41 meV per atom above another structure of this formula, one built by analogy with a form of IrSiTe, in space group P2_1/c.", "At its size, the gap in r²SCAN is typically 20 to 40% too narrow, by our tests, and can be under half the real one."]}, "run_times": {"this_property": ["Our DFT code, r²SCAN single point with Bader charges (12 atoms, 192 k-points): 39 s on 4 vCPUs (AMD EPYC)."]}}